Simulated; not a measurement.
{"formula": "In2S3", "space_group": "Imm2", "property": "second-order optical susceptibility", "method": {"name": "r²SCAN perturbation theory to third order, for the electrons at low frequency with the ions held, on the structure from r²SCAN+rVV10", "program": "The DFT code, with our own scripts for the figures over directions", "known_error": "In our tests on CdTe, ZnGeP₂, GaAs and ZnO, whose gaps in r²SCAN are under 1.5 eV, the largest entries were 1.2, 1.2, 1.35 and 3.2 times those measured with infrared light (ZnO's by Zu et al., arXiv:2304.14532), and a smaller entry was far rougher."}, "notes": ["The response has local fields but no excitons, and keeps r²SCAN's own gap, which is about 1.2 eV on its k-mesh, though a mesh can miss the band edges.", "d is half of χ⁽²⁾, in Voigt's notation with x, y and z along a, b and c. Symmetry, and Kleinman's at low frequency, gives the entries that aren't listed, and all change sign in the inverted crystal.", "A powder's d is Kurtz and Perry's root mean square over orientations, which ignores phase matching. The largest d is a size, without its sign.", "Miller's ratio is the powder's d over the cube of the mean linear susceptibility.", "The remaining notes are on the crystal's structure and ground state.", "The gap in r²SCAN+rVV10 is typically 20 to 30% too narrow, by our tests."], "structure": {"cell": {"a": 3.944, "b": 11.964, "c": 5.482}, "sites": [["In", "4d", 0, 0.1565, 0], ["S", "2a", 0, 0, 0.2718], ["S", "4d", 0, 0.3409, 0.2165]], "relaxed_in": "r²SCAN+rVV10", "starting_structure": "a calculated one from the Alexandria database"}, "values": {"powder_d_pm_per_V": 20.4, "largest_d_with_pump_and_harmonic_polarised_alike_pm_per_V": 32.1, "light_polarised_for_that_d": "at θ = 52° from z and φ = 0° from x", "d_pm_per_V": {"d31": -25.8, "d32": 20.6, "d33": -10.7}, "refractive_indices_for_light_polarised": {"along a": 2.375, "along b": 2.392, "along c": 2.339}, "miller_ratio_pm_per_V": 0.209}, "measured": ["Measured on In2S3 (γ, P-3m1): refractive index 2.84 (300 K, Sb-doped).", "Measured on In2S3 (γ, P-3m1): refractive index 3.06 (300 K, As-doped)."], "ground_state": {"method": "r²SCAN+rVV10", "program": "dft", "energy_above_hull_meV_per_atom": 69, "magnetic_order": "none"}, "notes_on_the_results": {"notes": ["The remaining notes are on the crystal's structure and ground state.", "The crystal lies 69 meV per atom above another structure of this formula, a measured one (COD 4000813) in space group I4_1/amd."]}, "run_times": {"this_property": ["r²SCAN DFPT Raman tensors and χ⁽²⁾ with their ground state (5 atoms, 72 k-points, 576-point k-mesh for the density and further k-points of its own for the field's response): 3.5 min on 16 vCPUs (Intel Xeon)."]}}